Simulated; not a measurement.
{"formula": "Ca2Pt3ZnSi4", "space_group": "P-4m2", "property": "electron–phonon coupling and superconductivity", "method": {"name": "Harmonic phonons and their coupling to the electrons by linear response in r²SCAN, without spin–orbit coupling, and then the isotropic Eliashberg equations, with an assumed μ* of 0.13, the conventional value (arXiv:cond-mat/9604124), which we take at the phonons' root mean square energy", "program": "dft", "known_error": "In our tests on 39 superconductors it gave 0.3 to 5.5 times the measured transition temperature, and typically 1.3 times, on 20 its λ was typically 1.5 times the value inferred from experiment, and a few metals that hardly superconduct, or don't, got transitions of up to 12 K."}, "notes": ["The mesh of phonons stands for a supercell 12 Å wide. The electrons' smearing of 0.4 eV, with which the phonons were calculated, can hide a weak charge-density wave. For the sums over the Fermi surface, the phonons and their coupling were interpolated onto a much denser mesh.", "Spin–orbit coupling is left out, which may matter with Pt.", "Our own script gets the gap at 0 K, which is Δ and not 2Δ, from the isotropic transition by Mitrović's fit, the coherence length from that gap, and the penetration depth from λ and the plasma energy, as means over directions for a crystal without defects."], "structure": {"cell": {"a": 4.161, "c": 10.056}, "sites": [["Ca", "2g", 0, 0.5, 0.25], ["Pt", "1a", 0, 0, 0], ["Pt", "2g", 0, 0.5, 0.6236], ["Zn", "1b", 0.5, 0.5, 0], ["Si", "1c", 0.5, 0.5, 0.5], ["Si", "1d", 0, 0, 0.5], ["Si", "2g", 0, 0.5, 0.8625]], "relaxed_in": "r²SCAN", "starting_structure": "a calculated one from the Alexandria database"}, "values": {"electron_phonon_coupling_lambda": 0.56, "lambda_by_the_element_that_moves": {"Ca": 0.05, "Pt": 0.3, "Zn": 0.05, "Si": 0.16}, "three_lowest_branches_share_of_lambda_percent": 33, "most_strongly_coupled_share_of_the_zone_that_gives_half_of_lambda_percent": 45, "superconducting_temperature_K": 1.4, "superconducting_temperature_at_other_mu_star_K": {"0.10": 2.3, "0.16": 0.85}, "superconducting_temperature_anisotropic_K": 1.5, "superconducting_temperature_by_mcmillans_formula_K": 1.8, "superconducting_temperature_by_allen_and_dynes_formula_K": 1.8, "superconducting_gap_meV": 0.22, "gap_spread_percent": 17, "london_penetration_depth_nm": 47, "coherence_length_nm": 440, "sommerfeld_coefficient_with_phonon_enhancement_mJ_per_K2_per_mol_of_formula_units": 13, "states_of_both_spins_at_fermi_level_per_eV_per_atom": 0.36, "plasma_energy_eV": 5.3, "root_mean_square_fermi_speed_1e6_m_per_s": 0.72, "coupling_weighted_logarithmic_mean_phonon_energy_meV": 13, "coupling_weighted_root_mean_square_phonon_energy_meV": 21, "lambda_times_mean_square_phonon_energy_meV2": 240, "phonon_energy_below_which_half_of_lambda_lies_meV": 10, "highest_phonon_energy_meV": 45}, "ground_state": {"method": "r²SCAN", "program": "dft", "energy_above_hull_meV_per_atom": 0, "magnetic_order": "none"}, "notes_on_the_results": {"notes": ["The anisotropic transition temperature is from equations that let the gap vary over the Fermi surface, and follow the density of states away from the Fermi level. At a quarter of that temperature, the middle 90% of the states at the Fermi level have gaps of 0.21 to 0.24 meV, a spread of 17% of their mean.", "With an eighth of the points on the mesh for the Fermi surface, λ comes out within 1%, and the transition within 0.1 K. The full mesh's density of states is within 3% of the converged one. The phonons' own mesh wasn't refined. At q = (0, 0, 0.5), q = (0.5, 0, 0.5) and q = (0.5, 0.5, 0.5) in the reciprocal axes of the cell that is given, where a distortion would double the primitive cell, the phonons are merely interpolated, so an instability there could be missed."]}, "run_times": {"this_property": ["r²SCAN single point, 2 runs (10 atoms): 10 s (64 k-points) and 31 s (486 k-points) on 4 vCPUs (Intel Xeon).", "r²SCAN relaxation, 2 runs (10 atoms): 16 s (256 k-points, 5 steps) and 22 s (486 k-points, 4 steps) on 16 vCPUs (Intel Xeon).", "r²SCAN DFPT electron–phonon coupling with its ground state, Boltzmann resistivity and Eliashberg equations (10 atoms, 216 k-points, 8-point q-mesh, 4,096-point fine k- and q-mesh): 27 min on 60 vCPUs (Intel Xeon).", "Together these used 27 vCPU-hours."]}}